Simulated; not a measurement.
{"material": "amorphous Sb₃₆Ge₂₈Se₃₆", "nominal_atomic_percent": {"Ge": 28.0, "Sb": 36.0, "Se": 36.0}, "how_its_cells_were_made": "A learned potential (a NEP) cooled 6 melts of about 100 atoms (starting temperature 1200 K) at 0.7 K/ps, under 0.3 GPa, and another, PET-MAD, annealed them. VASP, in r²SCAN+rVV10 without spin, then relaxed each glass's atoms and volume at 0 K. The melts were cooled under a load, which was chosen to bring six trial glasses near their measured densities. So fast a quench leaves more disorder than a real glass has, and the composition may really crystallise or unmix.", "cells": 6, "density": {"method": "The volume that VASP's r²SCAN+rVV10 gave after the learned potential's quench.", "known_error": "It was about 4% under the measured density in 32 chalcogenide glasses and films.", "g_per_cm3": 5.3}, "thermal_conductivity": {"method": "Calculated by the harmonic theory of Allen and Feldman, in r²SCAN+rVV10 without spin, by our plane-wave PAW DFT code. That relaxed each cell's atoms again at its volume, to 0.003 eV/Å, and found its force constants by perturbation theory, at 300 eV and Γ. They were interpolated to 4×4×4 wavevectors. The long-ranged forces of the Born charges are left out in every cell, where the filled and empty levels at that k-point, which may be a defect's, lie within 0.5 eV, and the levels there are smeared by 0.05 eV. A mode's diffusivity sums its couplings to the others by the heat flux, and we gave that sum's delta function a Gaussian's standard deviation of 0.36 to 0.38 meV, which is four spacings of the lower half of the modes. The modes have Bose–Einstein statistics, and the structure is frozen at every temperature. Anharmonicity, the long free paths of sound waves, any electrons' heat and a film's interfaces are left out.", "known_error": "It usually reads low, and it failed its check on changes. For about 35 chalcogenide glasses and films at room temperature, it gave a median of about 0.75 of the measured value, and 0.6 to 1.15 for eight in ten. Most bulk selenides read about 0.7, as did Ge₂Sb₂Te₅, the best-measured film, while one laboratory's films and two Te-rich glasses mostly read high. It followed the changes among bulk Ge–Ga–Se glasses, but among like tellurides it did worse than assuming none. Other temperatures are unchecked, and many such glasses soften or crystallise below 600 K.", "numerical_tests": "In tests on about ten chalcogenide cells, another k-point moved the value at 300 K by up to 4%, and the recommended 500 eV by about 1% at most. Leaving out the Born charges' forces lowered it by 2 to 6%. VASP's force constants, with our own sum, gave 7% more in one cell. Twice the atoms moved GeSe₂'s by −1 ± 3%.", "at_300_k_w_per_m_k": 0.163, "its_standard_error_over_the_cells": 0.004, "by_cell_at_300_k_w_per_m_k": {"1": 0.16, "2": 0.173, "3": 0.149, "4": 0.164, "5": 0.157, "6": 0.173}, "thermal_diffusivity_at_300_k_mm2_per_s": 0.119, "by_temperature_w_per_m_k": {"100 K": 0.15, "150 K": 0.157, "200 K": 0.16, "250 K": 0.162, "300 K": 0.163, "400 K": 0.164, "500 K": 0.164, "600 K": 0.164}}, "minimum_thermal_conductivity": {"method": "Cahill and Pohl's formula, for comparison, with the speeds of sound from Voigt's averages of VASP's r²SCAN+rVV10 elastic constants. For those a learned potential proposed how the ions follow a strain.", "known_error": "It reads high. For about 35 chalcogenides, the value at 300 K was a median 1.3 times the measured one, and 1.1 to 2.1 for eight in ten. Such cells' Young's moduli average about 14% under the measured ones, so the speeds are probably a little low.", "longitudinal_and_transverse_speeds_km_per_s": [2.68, 1.49], "at_300_k_w_per_m_k": 0.33, "at_high_temperature_w_per_m_k": 0.33}, "thermodynamics": {"method": "Our harmonic sums over the same r²SCAN+rVV10 modes of our DFT code, at constant volume.", "known_error": "They weren't checked against measurements. They leave out anharmonicity, expansion, the glass transition and the configurational entropy.", "heat_capacity_j_per_g_k": {"100 K": 0.199, "150 K": 0.232, "200 K": 0.247, "250 K": 0.254, "300 K": 0.259, "400 K": 0.263, "500 K": 0.265, "600 K": 0.267}, "vibrational_entropy_at_300_k_j_per_k_and_mole_of_atoms": 42.8, "zero_point_energy_mev_per_atom": 23.8}, "vibrations": {"method": "Our sums over the same harmonic r²SCAN+rVV10 modes and Allen–Feldman diffusivities of our DFT code, with the cells pooled. A participation ratio is 1 where all atoms share a mode's energy equally.", "known_error": "They weren't checked against measurements. In four cells of various glasses, VASP's wavenumbers agreed within about 5 cm⁻¹ (root mean square). So small a cell describes the lowest band poorly, and overstates a localised mode's participation ratio.", "columns": ["per cent of the modes", "their mean diffusivity in mm²/s", "per cent of the conductivity at 300 K", "their mean participation ratio at Γ"], "by_wavenumber_per_cm": {"0 to 20": [1.8, 0.601, 9.5, 0.29], "20 to 40": [8.1, 0.32, 22.8, 0.46], "40 to 60": [12.1, 0.225, 23.8, 0.49], "60 to 80": [12.5, 0.169, 18.4, 0.48], "80 to 100": [10.7, 0.117, 10.8, 0.41], "100 to 120": [6.8, 0.074, 4.3, 0.3], "120 to 140": [5.6, 0.05, 2.4, 0.21], "140 to 160": [7.8, 0.038, 2.5, 0.2], "160 to 180": [7.1, 0.031, 1.8, 0.16], "180 to 200": [6.6, 0.026, 1.4, 0.14], "200 to 220": [7.1, 0.019, 1.1, 0.11], "220 to 240": [4.9, 0.016, 0.6, 0.09], "240 to 260": [4.4, 0.01, 0.4, 0.08], "260 to 280": [3.2, 0.009, 0.2, 0.07], "280 to 300": [1.4, 0.004, 0.0, 0.04]}}, "run_times": ["r²SCAN+rVV10 relaxation, perturbation theory and Allen–Feldman sums in our DFT code, 6 runs (100 atoms): 859 to 1,013 s each on 16 vCPUs (AMD EPYC)."]}